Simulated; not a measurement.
{"reaction": "ZrCl3Br → ZrCl3 + Br", "what": "Loss of Br from bromotrichlorozirconium as a radical, in the gas", "about": "Each species is calculated as one uncharged molecule in vacuum, in its lowest form found, whatever its form in a real solid, liquid or vapour. Molecules are chosen to fill series, and some have never been made.", "series": ["Loss of Br from MCl3Br as a radical, in the gas", "Loss of X from ZrCl3X as a radical, in the gas", "Loss of Br from ZrBrZ3 as a radical, in the gas"], "method": {"program": "The DFT code, in Gaussian basis sets, with all electrons and scalar relativity (X2C).", "structures": "Shapes, conformers and spins were searched with the learned potential OrbMol-v2. The lowest few of each spin were then relaxed in PBE0-D3(BJ), which also gave the harmonic vibrations. That used x2c-TZVPPall on C and H, and the energies' basis on other atoms.", "energies": "Single points on those structures, each with a search for lower electronic states, in x2c-TZVPPall (quadruple zeta from K on) with added diffuse functions, and with no counterpoise correction. Open shells are unrestricted, and so is a singlet where that lowers it. Each species has the spin that is lowest in ωB97M-V, which is the main method. ωB97M(2) is a double hybrid. Its second-order term can fail badly for a partly filled d shell, above all in the first row.", "CCSD(T)": "On restricted Hartree–Fock orbitals, in x2c-TZVPPall, plus MP2's change on going to x2c-QZVPPall with added diffuse functions. Hf to Hg instead have cc-pwCVTZ-PP and cc-pwCVQZ-PP, with core potentials. The valence is correlated, with any shells just under it, and the rest is frozen. It isn't extrapolated to a complete basis.", "thermal_terms": "An ideal gas at 1 bar, of rigid rotors with PBE0-D3(BJ)'s unscaled harmonic vibrations. The entropy of modes under about 100 cm⁻¹ is damped by Grimme's formula. Only one conformer counts, so entropies and free energies of floppy molecules are rough. All the methods share these terms, and the spin–orbit shift.", "charges_and_bond_orders": "Intrinsic charges and spin populations come from the DFT code's own form of intrinsic atomic orbitals, and bond orders are Wiberg–Mayer indices in similar orbitals.", "spin_orbit_coupling": "Its shift is that of self-consistent two-component PBE0, in a triple-zeta basis with spin–orbit core potentials on heavy atoms. A light degenerate radical has its first-order lowering instead, and a free F, Cl or Br atom has its hydride's shift plus that lowering (an atom's from the DFT code's built-in PBE atom)."}, "check_against_measurements": "This reaction counts as unchecked, as the check had too few cases like it. On 30 measured transition metals' bond enthalpies (nearly all to F, Cl or methyl, and none of them to Zr or Hf), ωB97M-V is off by a mean of 18 kJ/mol (4.8%), and passes the marks that were set beforehand.", "check_of_the_search": "Of 139 random reactions that were searched again, with 2.5 times the effort and other random starts, 0 of 263 species and 2 of 32 saddles came out over 4 kJ/mol lower. The largest fall in a barrier was 41 kJ/mol (13%). The reaction enthalpies moved by a mean of 0.1 kJ/mol (0.04%). That leaves out 1 whose repeat hadn't ended.", "products_less_reactants": {"enthalpy_at_298_K_kJ_per_mol": {"ωB97M-V": 395.3, "PBE0-D3(BJ)": 406.6, "r²SCAN-D4": 414.9, "ωB97M(2)": 407.8, "CCSD(T)": 407.3}, "agreement": "The 5 values agree on its sign. They span 20 kJ/mol, or 5% of ωB97M-V's.", "its_parts_kJ_per_mol": {"ωB97M-V electronic energy": 412.8, "spin–orbit shift": -15.6, "PBE0-D3(BJ) zero-point energy": -3.4, "heating to 298 K": 1.5}, "PBE0-D3(BJ)_entropy_at_298_K_J_per_mol_K": 133, "ωB97M-V_Gibbs_energy_at_1_bar_kJ_per_mol": {"298 K": 356, "500 K": 328, "700 K": 301}, "D3(BJ)_dispersion's_part_of_PBE0's_value_kJ_per_mol": 9.0}, "the_broken_bond_in_PBE0-D3(BJ)": {"ligand": "Br", "distances_Å": {"Zr–Br": 2.466}, "bond_order": 1.1, "relaxed_force_constant_N_per_m": 212, "ligand's_intrinsic_charge_e": -0.28, "ligand's_Bader_charge_e": -0.55, "electronic_energy_to_part_the_unrelaxed_fragments_kJ_per_mol": 447, "their_relaxation_afterwards_kJ_per_mol": {"the rest": -24, "the ligand": 0}}, "ceilings_on_the_rate": {"method": "A rough ceiling, as no path was searched: the equilibrium constant, times the rate at which the two products would rejoin if every collision of hard spheres 5 Å across did so, and at most kT/h. A barrier to rejoining, a change of spin or the need to line up makes the real rate lower, perhaps by powers of ten. It's the forward rate alone, in the high-pressure limit, so a small molecule at a reactor's pressure can be far slower, and a surface far faster. The rates aren't checked against measurements, and an error of 10 kJ/mol changes one 8-fold at 300 °C. The methods share their entropies, whose error can be tenfold too, and isn't in the spread.", "200 °C": {"log10_of_the_rate_per_s": {"ωB97M-V": -26.9, "PBE0-D3(BJ)": -28.2, "r²SCAN-D4": -29.1, "ωB97M(2)": -28.3, "CCSD(T)": -28.3}, "spread_across_methods_in_powers_of_ten": 2.2, "in_ωB97M-V": {"set_by": "the products' parting", "ΔH_kJ_per_mol": 395, "log10_of_the_prefactor_of_exp(−ΔH/RT)_per_s": 16.6}}, "300 °C": {"log10_of_the_rate_per_s": {"ωB97M-V": -19.4, "PBE0-D3(BJ)": -20.4, "r²SCAN-D4": -21.1, "ωB97M(2)": -20.5, "CCSD(T)": -20.4}, "spread_across_methods_in_powers_of_ten": 1.8, "in_ωB97M-V": {"set_by": "the products' parting", "ΔH_kJ_per_mol": 395, "log10_of_the_prefactor_of_exp(−ΔH/RT)_per_s": 16.6}}, "400 °C": {"log10_of_the_rate_per_s": {"ωB97M-V": -14.0, "PBE0-D3(BJ)": -14.9, "r²SCAN-D4": -15.6, "ωB97M(2)": -15.0, "CCSD(T)": -15.0}, "spread_across_methods_in_powers_of_ten": 1.5, "in_ωB97M-V": {"set_by": "the products' parting", "ΔH_kJ_per_mol": 394, "log10_of_the_prefactor_of_exp(−ΔH/RT)_per_s": 16.6}}}, "species": [{"species": "ZrCl3Br", "name": "bromotrichlorozirconium", "formula": "BrCl3Zr", "spin": "singlet", "starts_relaxed": {"by the learned potential": 16, "by DFT, until clearly higher": 3}, "in_PBE0-D3(BJ)": {"bonds_to_the_centre": [{"ligand": "Cl", "count": 3, "distances_Å": {"Zr–Cl": 2.315}, "bond_order": 1.07, "relaxed_force_constant_N_per_m": 249, "ligand's_intrinsic_charge_e": -0.31}, {"ligand": "Br", "count": 1, "distances_Å": {"Zr–Br": 2.466}, "bond_order": 1.1, "relaxed_force_constant_N_per_m": 212, "ligand's_intrinsic_charge_e": -0.28}], "angles_degrees": {"Br–Zr–Cl": [109, 110], "Cl–Zr–Cl": [109]}, "centre's_charge_e": {"intrinsic": 1.22, "Bader": 2.33}, "dipole_moment_D": 0.15, "highest_filled_level_eV": -9.21, "orbital_gap_eV": 6.48, "zero_point_energy_kJ_per_mol": 12.0, "entropy_at_298_K_J_per_mol_K": 384, "strongest_harmonic_infrared_bands_[cm⁻¹,km/mol]": [[101, 3], [292, 31], [398, 61], [426, 225]], "atoms_Å": "Zr 0.000 0.000 0.000; Cl -1.564 -1.008 -1.377; Cl 2.085 -0.097 -1.001; Cl -0.589 2.212 0.342; Br 0.069 -1.177 2.166"}}, {"species": "ZrCl3", "name": "zirconium trichloride", "formula": "Cl3Zr", "spin": "doublet", "⟨S²⟩_in_ωB97M-V": 0.751, "starts_relaxed": {"by the learned potential": 16, "by DFT, until clearly higher": 5}, "in_PBE0-D3(BJ)": {"bonds_to_the_centre": [{"ligand": "Cl", "count": 3, "distances_Å": {"Zr–Cl": 2.327}, "bond_order": 1.03, "relaxed_force_constant_N_per_m": 235, "ligand's_intrinsic_charge_e": -0.36}], "angles_degrees": {"Cl–Zr–Cl": [120]}, "centre's_charge_e": {"intrinsic": 1.07, "Bader": 1.92}, "centre's_intrinsic_spin_population": 1.05, "dipole_moment_D": 0.0, "highest_filled_level_eV": -6.25, "orbital_gap_eV": 3.61, "zero_point_energy_kJ_per_mol": 8.6, "entropy_at_298_K_J_per_mol_K": 342, "strongest_harmonic_infrared_bands_[cm⁻¹,km/mol]": [[423, 245]], "atoms_Å": "Zr 0.000 0.000 0.000; Cl 0.529 -2.262 0.126; Cl -2.108 0.664 -0.728; Cl 1.581 1.598 0.600"}}, {"species": "Br", "name": "bromine atom", "formula": "Br", "smiles": "[Br]", "spin": "doublet", "⟨S²⟩_in_ωB97M-V": 0.752}], "run_times": ["search over shapes, conformers and spins, with the learned potential OrbMol-v2, 2 runs (4 to 5 atoms): 11 s each on 4 vCPUs (AMD EPYC).", "PBE0-D3(BJ) relaxations and vibrations, in the DFT code, 3 runs (1 to 5 atoms): 7 to 356 s each on 4 vCPUs (AMD EPYC, Intel Xeon).", "single points in four functionals, with PBE0's charges and bond orders, in the DFT code, 3 runs (1 to 5 atoms): 12 to 92 s each on 4 vCPUs (AMD EPYC, Intel Xeon).", "PBE0 single points without and with spin–orbit coupling, in the DFT code, 3 runs (2 to 5 atoms): 3 to 27 s each on 4 vCPUs (AMD EPYC).", "CCSD(T) in a triple-zeta basis, and MP2 in a quadruple-zeta one, in the DFT code (5 atoms): 43 s on 16 vCPUs (AMD EPYC).", "CCSD(T) in a triple-zeta basis, and MP2 in a quadruple-zeta one, in the DFT code (4 atoms): 82 s on 8 vCPUs (AMD EPYC).", "CCSD(T) in a triple-zeta basis, and MP2 in a quadruple-zeta one, in the DFT code (1 atoms): 4 s on 4 vCPUs (AMD EPYC).", "PBE0-D3(BJ) single points of the two unrelaxed fragments, in the DFT code (4 atoms): 13 s on 4 vCPUs (AMD EPYC)."]}